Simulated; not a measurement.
{"formula": "CeEuN2", "space_group": "R-3m", "property": "magnetic ground state among collinear orders", "method": {"name": "r²SCAN", "program": "dft", "known_error": "On compounds whose moments are Eu's in our tests, it told rightly whether a magnet has a net moment or is an antiferromagnet in 40 of 65, gave a net moment to 25 of the 51 antiferromagnets, and gave moments to all 6 that have no magnetic order. Its competing phases and elements may have used any of our builds. Put on one zero, their energies agreed within 0.13 meV per atom in nine of ten, but about one magnetic run in fifty ended in another state."}, "notes": ["The moments are spins alone, and a site's is that within a sphere whose radius is about 0.4 of its atom's shortest bond.", "The polarisation is averaged over about 0.1 eV.", "r²SCAN leaves the 4f electron of trivalent Ce at the Fermi level, which can make an insulator a metal. A partly filled 4f shell has several states in r²SCAN, and a calculation can end in one that is up to 0.1 eV per atom above the lowest. r²SCAN can make the volume of a compound of divalent Eu 5% too small.", "r²SCAN can choose the wrong magnetic order in a metal."], "caution": "Some of these results are doubtful; see the notes after them.", "structure": {"cell": {"a": 3.596, "c": 17.54}, "sites": [["Ce", "3a", 0, 0, 0], ["Eu", "3b", 0, 0, 0.5], ["N", "6c", 0, 0, 0.2586]], "relaxed_in": "r²SCAN", "starting_structure": "a calculated one from the Alexandria database"}, "values": {"magnetic_order": "ferromagnetic", "kind_of_order_is_decided_in_this_method": true, "net_moment_μB_per_formula_unit": 7.0, "magnetisation_T": 1.25, "site_moments_μB": {"Ce": 0.22, "Eu": 6.53, "N": -0.11}, "spin_polarisation_at_fermi_level_percent": 95, "list_of_orders": [{"order": "parallel spins", "energy_meV_per_magnetic_atom": 0}, {"order": "spins opposed in none of the Eu–Eu pairs at 3.60 Å, all at 6.20 Å and none at 6.23 Å", "energy_meV_per_magnetic_atom": 6.2}, {"order": "spins opposed in 1/3 of the Eu–Eu pairs at 3.60 Å, 1/6 at 6.20 Å and 2/3 at 6.23 Å", "energy_meV_per_magnetic_atom": 27}, {"order": "spins opposed in 2/3 of the Eu–Eu pairs at 3.60 Å, 2/3 at 6.20 Å and 2/3 at 6.23 Å", "energy_meV_per_magnetic_atom": 46}]}, "ground_state": {"method": "r²SCAN", "program": "dft", "energy_above_hull_meV_per_atom": 0}, "notes_on_the_results": {"notes": ["By their coarse meshes of k-points, the list's energies can be several meV off.", "This is the lowest state found from 11 collinear starts. The list's distances and energies, per Eu, are from rougher runs with fewer k-points, on the structure relaxed from parallel spins. With the full k-points, and relaxed only where that promised a gain, the best other state lies 6.1 meV per Eu higher. The list leaves out further states, from +49 up.", "The minority spin has a gap of 1.15 eV, with the Fermi level within 0.05 eV of its upper edge. r²SCAN puts europium's filled 4f states too high, which often closes a gap, and then makes its magnetic order and spin polarisation unreliable. In that functional the crystal's electrons nearly fill whole bands, so the real one may well be a semiconductor."]}}